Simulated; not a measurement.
{"formula": "PdTeSe", "space_group": "P3m1", "property": "Bader charges", "method": {"name": "r²SCAN+rVV10, with Bader's analysis of the density", "program": "our DFT code", "known_error": "In our tests on over 100 crystals, our DFT code's and VASP's mean charges of an element differed by 0.01 e in the median, and by about 0.3 e at most, in perchlorates, where our DFT code's match a calculation with all the electrons."}, "notes": ["A Bader charge is not an oxidation state: in a salt it's usually smaller, and in an alloy it also counts how the atoms share the space.", "Our own script averages the atoms' charges, and gives any maximum of the density on a bond between two like atoms of a non-metal or metalloid to those atoms.", "Electrons between the atoms, as in an electride, count as an atom's unless the density has a maximum there.", "The values leave out spin–orbit coupling."], "structure": {"cell": {"a": 3.908, "c": 4.984}, "sites": [["Pd", "1a", 0, 0, 0], ["Te", "1b", "1/3", "2/3", 0.2824], ["Se", "1c", "2/3", "1/3", 0.746]], "relaxed_in": "r²SCAN+rVV10", "starting_structure": "a calculated one from the Materials Project"}, "values": {"mean_charges_e": {"Pd": 0.02, "Te": 0.3, "Se": -0.32}, "mean_basin_volumes_Å3": {"Pd": 17.2, "Te": 25.8, "Se": 23.0}}, "ground_state": {"method": "r²SCAN+rVV10", "program": "our DFT code", "energy_above_hull_meV_per_atom": 0, "magnetic_order": "none"}, "run_times": {"this_property": ["Our DFT code, r²SCAN+rVV10 single point with Bader charges (3 atoms, 3,757 k-points): 29 s on 4 vCPUs (AMD EPYC)."]}}